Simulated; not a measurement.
{"formula": "La2CuTiS5", "space_group": "Cmc2_1", "property": "electric field gradients and quadrupole couplings", "method": {"name": "r²SCAN", "program": "dft", "known_error": "In our tests on 74 crystals, none a known magnet or with a U, 83 quadrupole couplings lay typically 10% from the measured ones, but small ones can be far off, and in four salts with nearly degenerate d orbitals Fe's Mössbauer splittings were mostly 1.6 to 3 times too large."}, "notes": ["The gradients are for atoms at rest. Vzz is the tensor's principal value of largest size. A coupling is the size of eQVzz/h, for the isotope's tabulated quadrupole moment Q (Stone, IAEA, INDC(NDS)-0833, 2021). A site's number counts its element's sites in the structure's order.", "The gradients are those of the magnetic state, whose order, uneven filling of the orbitals or slight distortion can give a site a gradient or an asymmetry that the structure's symmetry forbids. Where it makes a site's atoms differ, the largest is given. An NQR line leaves out the hyperfine field of that order, which would split it.", "The remaining notes are on the crystal's structure and ground state.", "r²SCAN can choose the wrong magnetic order, or give one to a crystal that really has none."], "caution": "Some of these results are doubtful; see the notes after them.", "values": {"sites": {"La1": {"Vzz_1e21_V_per_m2": 7.17, "asymmetry": 0.79, "isotope": "139La", "quadrupole_coupling_size_MHz": 35.7, "highest_NQR_line_MHz": 7.14}, "La2": {"Vzz_1e21_V_per_m2": 5.45, "asymmetry": 0.91, "isotope": "139La", "quadrupole_coupling_size_MHz": 27.1, "highest_NQR_line_MHz": 5.3}, "Cu": {"Vzz_1e21_V_per_m2": 4.84, "asymmetry": 0.25, "Vzz_axis": "towards a neighbouring S", "isotope": "63Cu", "quadrupole_coupling_size_MHz": 25.8, "highest_NQR_line_MHz": 13.0}, "Ti": {"Vzz_1e21_V_per_m2": 1.7, "asymmetry": 0.1, "isotope": "49Ti", "quadrupole_coupling_size_MHz": 10.1, "highest_NQR_line_MHz": 2.17}, "S1": {"Vzz_1e21_V_per_m2": -3.1, "asymmetry": 0.41, "isotope": "33S", "quadrupole_coupling_size_MHz": 5.2, "highest_NQR_line_MHz": 2.67}, "S2": {"Vzz_1e21_V_per_m2": -3.39, "asymmetry": 0.66, "isotope": "33S", "quadrupole_coupling_size_MHz": 5.7, "highest_NQR_line_MHz": 3.05}, "S3": {"Vzz_1e21_V_per_m2": -1.85, "asymmetry": 0.52, "isotope": "33S", "quadrupole_coupling_size_MHz": 3.1, "highest_NQR_line_MHz": 1.62}, "S4": {"Vzz_1e21_V_per_m2": 1.14, "asymmetry": 0.23, "isotope": "33S", "quadrupole_coupling_size_MHz": 1.91, "highest_NQR_line_MHz": 0.964}, "S5": {"Vzz_1e21_V_per_m2": 1.49, "asymmetry": 0.74, "isotope": "33S", "quadrupole_coupling_size_MHz": 2.51, "highest_NQR_line_MHz": 1.36}}}, "structure": {"cell": {"a": 3.908, "b": 16.566, "c": 11.48}, "sites": [["La", "4a", 0, 0.1168, 0], ["La", "4a", 0, 0.128, 0.3845], ["Cu", "4a", 0, 0.434, 0.2494], ["Ti", "4a", 0, 0.1914, 0.6823], ["S", "4a", 0, 0.0513, 0.6478], ["S", "4a", 0, 0.2922, 0.036], ["S", "4a", 0, 0.3055, 0.3294], ["S", "4a", 0, 0.3474, 0.6887], ["S", "4a", 0, 0.4983, 0.9208]], "relaxed_in": "r²SCAN", "starting_structure": "a calculated one from the Alexandria database"}, "ground_state": {"method": "r²SCAN", "program": "dft", "energy_above_hull_meV_per_atom": 14, "magnetic_order": "antiferromagnetic"}, "notes_on_the_results": {"notes": ["By Löwdin's projections, Cu's d orbitals hold 9.72 electrons, and dxy + dx²−y² − (dxz + dyz)/2 − dz² is +0.03, with z along the axis of Vzz. These counts move charge from anions to cations, so they compare only between sites with like neighbours, and to about 0.03 electron. A positive imbalance makes Vzz more positive, but uneven p orbitals, which aren't counted, often outweigh it.", "Where the asymmetry is near 1, Vzz's sign and axis say little.", "The remaining notes are on the crystal's structure and ground state.", "Without a U, the gap in r²SCAN of a compound with moments on an open d shell can be several times too narrow."]}, "run_times": {"this_property": ["r²SCAN single point with electric field gradients (36 atoms, 60 k-points, spin-polarised): 1.8 min on 16 vCPUs (AMD EPYC).", "r²SCAN single point (36 atoms, 60 k-points, spin-polarised): 2.2 min on 16 vCPUs (AMD EPYC).", "Together these used 64 vCPU-minutes."]}}